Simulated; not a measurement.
{"formula": "RbIn4", "space_group": "I4/mmm", "property": "Bader charges", "method": {"name": "r²SCAN, with Bader's analysis of the density", "program": "our DFT code", "known_error": "In our tests on over 100 crystals, our DFT code's and VASP's mean charges of an element differed by 0.01 e in the median, and by about 0.3 e at most, in perchlorates, where our DFT code's match a calculation with all the electrons."}, "notes": ["Sites are numbered by element in the order of the structure's list, and are given only where an element's atoms differ by 0.05 e or more.", "A Bader charge is not an oxidation state: in a salt it's usually smaller, and in an alloy it also counts how the atoms share the space.", "Our own script averages the atoms' charges, and gives any maximum of the density on a bond between two like atoms of a non-metal or metalloid to those atoms.", "Electrons between the atoms, as in an electride, count as an atom's unless the density has a maximum there."], "values": {"mean_charges_e": {"Rb": 0.72, "In": -0.18}, "charges_of_unlike_sites_e": {"In1": -0.11, "In2": -0.25}, "mean_basin_volumes_Å3": {"Rb": 27.7, "In": 31.8}}, "structure": {"cell": {"a": 4.929, "c": 12.748}, "sites": [["Rb", "2a", 0, 0, 0], ["In", "4d", 0, 0.5, 0.25], ["In", "4e", 0, 0, 0.3861]], "relaxed_in": "r²SCAN", "starting_structure": "a calculated one from the Materials Project"}, "ground_state": {"method": "r²SCAN", "program": "our DFT code", "energy_above_hull_meV_per_atom": 0, "magnetic_order": "none"}, "run_times": {"this_property": ["Our DFT code, r²SCAN single point with Bader charges (5 atoms, 576 k-points): 7 s on 4 vCPUs (AMD EPYC)."]}}